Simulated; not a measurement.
{"formula": "Sr8MgAl2", "space_group": "Immm", "property": "plasma frequency and Fermi velocity", "method": {"name": "r²SCAN", "program": "The DFT code and BoltzTraP2 26.3.1", "known_error": "In our tests on 28 metals, its plasma frequencies missed the measured ones by 13% in the median and were mostly too high, most of all in the magnets Fe and FeSn, at 1.7 and 2.6 times the measured."}, "notes": ["BoltzTraP2 interpolated the bands from 756 irreducible k-points. The sums over the Fermi surface are at 300 K, without spin–orbit coupling. The plasma frequency is Drude's, unscreened. All electrons are taken to have one mean free path λ, which isn't calculated. Correlations that make electrons heavier are left out.", "These are the figures of the magnetic order that is given, and can change much with that order."], "structure": {"cell": {"a": 5.69, "b": 9.721, "c": 16.257}, "sites": [["Sr", "4g", 0, 0.3243, 0], ["Sr", "4i", 0, 0, 0.1399], ["Sr", "8l", 0, 0.2087, 0.3387], ["Mg", "2b", 0, 0.5, 0.5], ["Al", "4j", 0.5, 0, 0.3033]], "relaxed_in": "r²SCAN", "starting_structure": "a calculated one from the Alexandria database"}, "values": {"plasma_frequency_eV": 1.72, "rms_fermi_velocity_1e5_m_per_s": 3.28, "resistivity_times_mean_free_path_1e-16_ohm_m2": 57.5, "lowest_plasma_frequency_eV": 1.55, "highest_plasma_frequency_eV": 1.82, "resistivity_times_mean_free_path_along_best_axis_1e-16_ohm_m2": 54.8, "resistivity_times_mean_free_path_along_worst_axis_1e-16_ohm_m2": 62.5}, "ground_state": {"method": "r²SCAN", "program": "dft", "energy_above_hull_meV_per_atom": null, "magnetic_order": "antiferromagnetic"}, "notes_on_the_results": {"notes": ["The plasma frequency is 1.82 eV along a, 1.78 along c and 1.55 along b, with a root mean square of 1.72. On their own k-mesh, these sums have 0.43 states per eV and atom at the Fermi level.", "The resistivity times λ is 54.8 × 10⁻¹⁶ Ω m² along a, 55.7 along c and 62.5 along b, with a harmonic mean of 57.5.", "The remaining notes are on the crystal's structure and ground state.", "Each spin is spread over several atoms or lies between them. The spin density's absolute value adds up to 1.96 μB per formula unit, and the moments within atomic spheres, without their signs, to 0.47. The state that counts as parallel spins has a net moment of 0.74 μB per formula unit, though part of that state's own spin density is opposed, so that its absolute value adds up to 1.33. DFT often gives a metal weak moments that the real one lacks, so this one's may not be real."]}, "run_times": {"this_property": ["r²SCAN single point with band energies (22 atoms, 120 k-points, bands at 26 k-points, spin-polarised): 3.7 min on 4 vCPUs (Intel Xeon).", "r²SCAN single point with band energies, 9 runs (22 atoms, 120 k-points, spin-polarised): from 65 s (bands at 54 k-points) to 9.8 min (bands at 120 k-points) on 16 vCPUs (Intel Xeon), summing to 54 min.", "BoltzTraP2, band interpolation and Boltzmann transport, 5 runs (22 atoms): from 3 s (30 bands, 54 irreducible k-points) to 10 s (32 bands, 756 irreducible k-points) on 4 vCPUs, summing to 33 s.", "Together these used 15 vCPU-hours."]}}